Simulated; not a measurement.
{"formula": "Sr2UO5", "space_group": "P2_1/c", "property": "elastic stiffness", "method": {"name": "r²SCAN, from the stresses under strains of about 1% with the atoms relaxed, at 0 K", "program": "dft", "known_error": "In our tests of r²SCAN on semiconductors and insulators without moments, the bulk modulus was typically 6% from the measured one (167 crystals), and the shear modulus 4%, mostly too high (57)."}, "notes": ["The constants are the independent ones, in Voigt's notation, with x along a and y in the plane of a and b.", "The first three moduli are a polycrystal's, as Hill's means of Reuss's and Voigt's bounds, and they give the sound speeds and the Debye temperature. The hydrostatic bulk modulus is a single crystal's, in the limit of zero pressure. The minimum conductivity is Cahill's estimate of what vibrations alone would carry in the same solid fully disordered, at high temperature, and isn't the crystal's.", "An elastically stable crystal can still have unstable vibrations.", "The values leave out spin–orbit coupling.", "The remaining notes are on the crystal's structure and ground state.", "Where empty 5f levels set the gap, that in r²SCAN can be far narrower than a hybrid functional's, and we haven't tested it against measurement.", "With spin–orbit coupling a gap in r²SCAN is usually too narrow, so it needn't be nearer the real one than the gap without."], "structure": {"cell": {"a": 8.1, "b": 5.678, "c": 11.928, "beta": 108.52}, "sites": [["Sr", "4e", 0.1566, 0.0689, 0.3186], ["Sr", "4e", 0.339, -0.0011, 0.6377], ["U", "2a", 0, 0, 0], ["U", "2b", 0.5, 0, 0], ["O", "4e", 0.0184, 0.2401, 0.6207], ["O", "4e", 0.1081, 0.7086, 0.642], ["O", "4e", 0.2507, 0.1538, 0.9986], ["O", "4e", 0.3948, 0.7019, 0.9262], ["O", "4e", 0.4449, 0.1703, 0.8349]], "relaxed_in": "r²SCAN", "starting_structure": "a calculated one from the Materials Project"}, "values": {"bulk_modulus_GPa": 96.4, "shear_modulus_GPa": 39.3, "young_modulus_GPa": 104, "poisson_ratio": 0.32, "elastically_stable": true, "elastic_constants_GPa": {"C11": 161, "C12": 68.2, "C13": 55.3, "C22": 162, "C23": 65.1, "C33": 168, "C44": 33.0, "C55": 24.0, "C66": 48.3, "C15": 3.1, "C25": -2.8, "C35": -0.4, "C46": -0.5}, "density_g_per_cm3": 6.3, "hydrostatic_bulk_modulus_GPa": 96.4, "bulk_modulus_bounds_GPa": [96.4, 96.4], "shear_modulus_bounds_GPa": [37.5, 41.2], "universal_anisotropy_index": 0.5, "bulk_over_shear_modulus": 2.45, "young_moduli_along_x_y_z_GPa": [126, 121, 136], "linear_compressibilities_along_x_y_z_per_TPa": [3.65, 3.22, 3.51], "longitudinal_sound_speed_km_per_s": 4.86, "transverse_sound_speed_km_per_s": 2.5, "mean_sound_speed_km_per_s": 2.8, "debye_temperature_K": 329, "minimum_lattice_thermal_conductivity_W_per_m_K": 0.85}, "measured": ["Measured: density 6.08 g/cm³ (294.65 K)."], "ground_state": {"method": "r²SCAN", "program": "dft", "energy_above_hull_meV_per_atom": 0, "magnetic_order": "none"}, "run_times": {"this_property": ["r²SCAN relaxation in a fixed cell for the elastic constants, 9 runs (32 atoms, 36 k-points): from 20 s (3 steps) to 47 s (5 steps) on 16 vCPUs (AMD EPYC), summing to 5.3 min."]}}